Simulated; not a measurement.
{"series": "CCHCHCO*, on the clean faces of conductors", "what_changes": "the face", "about": "These values are gathered from the members' own records, and the series may have further members that aren't given here. A pair of members is compared in the methods that have both. The methods disagree on it if two put it in opposite orders, each by more than any stated margin, and it's otherwise too close to tell if one is within that margin. Signs are counted likewise. A percentage is null where the mean size is within the margin. Agreement between methods doesn't show that they're right.", "quantities": [{"quantity": "the energy of 4 CH4(g) + H2O(g) → CCHCHCO* + 8 H2(g), in eV", "methods_and_checks": ["Plane-wave PAW DFT. rev-vdW-DF2 made the structures and vibrations, from starts that learned potentials proposed, and r²SCAN+rVV10, optB88-vdW and RPBE are single points on those structures. optB88-vdW is close kin to rev-vdW-DF2, so their agreement shows little, and RPBE has no dispersion, so it binds large fragments too weakly. A star marks what is adsorbed. Each fragment is alone in its cell on a clean face, where a film that grows is crowded and rough. Energies are electronic, with no zero-point energy unless they say so. Against 9 binding energies of H, O and small molecules on Ru, Rh and Ir, derived from measurements, the mean absolute error was 0.33 eV (29% of the mean size) in rev-vdW-DF2, 0.49 (43%) in r²SCAN+rVV10, 0.33 (29%) in optB88-vdW and 0.29 (25%) in RPBE. In rev-vdW-DF2, all of them were too strong. RPBE's error is mostly that of NH₃ and two alkanes, which it binds too weakly or not at all. In rev-vdW-DF2, 7 differences between them of over 0.2 eV (0.61 on average) were 25% off, and 100% had the right sign. So rev-vdW-DF2 missed our pass mark (0.2 eV and 25%, with differences under 50% off and 85% right in sign). Trends between faces are barely tested. No measured case had a halogen, a precursor or a large ligand, or was on Mo or a compound."], "members": [{"member": "Ir(100)", "rev-vdW-DF2": 3.8, "r²SCAN+rVV10": 4.23, "optB88-vdW": 3.82, "RPBE": 5.32}, {"member": "Ir(211)", "rev-vdW-DF2": 3.66, "r²SCAN+rVV10": 4.1, "optB88-vdW": 3.67, "RPBE": 5.02}, {"member": "Mo(110)", "rev-vdW-DF2": 2.63, "r²SCAN+rVV10": 3.04, "optB88-vdW": 2.65, "RPBE": 4.33}, {"member": "Ni(111)", "rev-vdW-DF2": 5.01, "r²SCAN+rVV10": 5.72, "optB88-vdW": 4.95, "RPBE": 6.64}, {"member": "Pt(111)", "rev-vdW-DF2": 4.71, "r²SCAN+rVV10": 5.15, "optB88-vdW": 4.64, "RPBE": 6.07}, {"member": "Rh(111)", "rev-vdW-DF2": 4.18, "r²SCAN+rVV10": 4.57, "optB88-vdW": 4.28, "RPBE": 5.92}, {"member": "Rh(211)", "rev-vdW-DF2": 3.97, "r²SCAN+rVV10": 4.39, "optB88-vdW": 4.07, "RPBE": 5.87}, {"member": "Ru(0001)", "rev-vdW-DF2": 3.58, "r²SCAN+rVV10": 4.04, "optB88-vdW": 3.69, "RPBE": 5.32}, {"member": "Ru(10-11)", "rev-vdW-DF2": 3.12, "r²SCAN+rVV10": 3.49, "optB88-vdW": 3.25, "RPBE": 4.96}, {"member": "W(110)", "rev-vdW-DF2": 2.31, "r²SCAN+rVV10": 2.56, "optB88-vdW": 2.38, "RPBE": 3.99}], "agreement": {"margin": 0.05, "all methods but RPBE": {"on_each_member's_sign": {"agree": 10, "disagree": 0}, "on_each_pair's_order": {"agree": 44, "disagree": 0, "too_close_to_tell": 1}}, "all methods": {"on_each_member's_sign": {"agree": 10, "disagree": 0}, "on_each_pair's_order": {"agree": 42, "disagree": 1, "too_close_to_tell": 2}}, "r²SCAN+rVV10 against rev-vdW-DF2": {"on_each_member's_sign": {"agree": 10, "disagree": 0}, "on_each_pair's_order": {"agree": 45, "disagree": 0}, "mean_difference": 0.432, "mean_absolute_difference_as_percent_of_the_mean_size": 11.7, "mean_absolute_difference_in_changes_between_members_as_percent_of_their_mean_size": 11.3}, "optB88-vdW against rev-vdW-DF2": {"on_each_member's_sign": {"agree": 10, "disagree": 0}, "on_each_pair's_order": {"agree": 44, "disagree": 0, "too_close_to_tell": 1}, "mean_difference": 0.043, "mean_absolute_difference_as_percent_of_the_mean_size": 1.9, "mean_absolute_difference_in_changes_between_members_as_percent_of_their_mean_size": 8.2}, "RPBE against rev-vdW-DF2": {"on_each_member's_sign": {"agree": 10, "disagree": 0}, "on_each_pair's_order": {"agree": 42, "disagree": 1, "too_close_to_tell": 2}, "mean_difference": 1.65, "mean_absolute_difference_as_percent_of_the_mean_size": 44.5, "mean_absolute_difference_in_changes_between_members_as_percent_of_their_mean_size": 21.3}}}]}